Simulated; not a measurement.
{"formula": "NiIr2Se5", "space_group": "Cmcm", "property": "plasma frequency and Fermi velocity", "method": {"name": "r²SCAN+rVV10", "program": "The DFT code and BoltzTraP2 26.3.1", "known_error": "In our tests on 28 metals, its plasma frequencies missed the measured ones by 13% in the median and were mostly too high, most of all in the magnets Fe and FeSn, at 1.7 and 2.6 times the measured."}, "notes": ["BoltzTraP2 interpolated the bands from 303 irreducible k-points. The sums over the Fermi surface are at 300 K, without spin–orbit coupling. The plasma frequency is Drude's, unscreened. All electrons are taken to have one mean free path λ, which isn't calculated. Correlations that make electrons heavier are left out.", "These are the figures of the magnetic order that is given, and can change much with that order.", "The remaining notes are on the crystal's structure and ground state.", "Without a U, r²SCAN+rVV10 can turn an insulating sulfide or selenide with moments into a metal, as r²SCAN did GaV₄S₈ in our tests, though most such metals had no gap in HSE06 either.", "r²SCAN+rVV10 can give a metal moments that are too large, or that the real one lacks, and can choose the wrong order."], "structure": {"cell": {"a": 3.601, "b": 12.258, "c": 15.158}, "sites": [["Ni", "4c", 0, 0.2024, 0.25], ["Ir", "8f", 0, 0.2814, 0.6057], ["Se", "4c", 0, 0.8278, 0.25], ["Se", "8f", 0, 0.0834, 0.1384], ["Se", "8f", 0, 0.3428, 0.0514]], "relaxed_in": "r²SCAN+rVV10", "starting_structure": "a calculated one from the Open Quantum Materials Database"}, "values": {"plasma_frequency_eV": 1.31, "rms_fermi_velocity_1e5_m_per_s": 1.73, "resistivity_times_mean_free_path_1e-16_ohm_m2": 55.7, "lowest_plasma_frequency_eV": 0.47, "highest_plasma_frequency_eV": 1.87, "resistivity_times_mean_free_path_along_best_axis_1e-16_ohm_m2": 27.5, "resistivity_times_mean_free_path_along_worst_axis_1e-16_ohm_m2": 374}, "ground_state": {"method": "r²SCAN+rVV10", "program": "dft", "energy_above_hull_meV_per_atom": 120, "magnetic_order": "antiferromagnetic"}, "notes_on_the_results": {"notes": ["The plasma frequency is 1.87 eV along a, 1.20 along b and 0.47 along c, with a root mean square of 1.31. On their own k-mesh, these sums have 0.46 states per eV and atom at the Fermi level.", "The resistivity times λ is 27.5 × 10⁻¹⁶ Ω m² along a, 67.8 along b and 374 along c, with a harmonic mean of 55.7.", "The remaining notes are on the crystal's structure and ground state.", "Spin–orbit coupling takes the ground state's density of states at the Fermi level from 0.48 to 0.60 per eV per atom."]}, "run_times": {"this_property": ["r²SCAN+rVV10 single point with band energies, 5 runs (16 atoms, 324 k-points, spin-polarised): from 70 s (bands at 68 k-points) to 3.4 min (bands at 320 k-points) on 16 vCPUs (AMD EPYC), summing to 13 min.", "BoltzTraP2, band interpolation and Boltzmann transport, 3 runs (16 atoms, 12 bands): from 3 s (68 irreducible k-points) to 4 s (303 irreducible k-points) on 4 vCPUs (AMD EPYC), summing to 11 s.", "Together these used 3.4 vCPU-hours."]}}